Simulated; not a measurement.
{"formula": "CaNi2Pt", "space_group": "R-3m", "property": "magnetocrystalline anisotropy and orbital moments", "method": {"name": "r²SCAN with spin–orbit coupling, in the projected form, by second variation, summed by tetrahedra, without the spins' canting", "program": "dft", "known_error": "On 20 ferromagnetic metals in our tests, given their measured structures and orders, it had the measured easy direction for 16 and the anisotropy constant within a factor of two for 10, but another order can reverse its sign. r²SCAN has no unique form for spins that can tilt. On 60 random magnets with small cells, in the DFT code but with smearing, older PAW data and coarser k-meshes, the spin–orbit part in its multicollinear form, which we trust less, differed from the projected form's by a median of 21%, and had the other sign for 6."}, "notes": ["With so heavy an element, second variation can be a third off a self-consistent result.", "The anisotropy is for 0 K, and includes the dipolar energy. We haven't tested the orbital moments against measurements.", "An element's sites are numbered as they come in the structure.", "The remaining notes are on the crystal's structure and ground state.", "r²SCAN can give a metal moments that are too large, or that the real one lacks, and can choose the wrong order."], "caution": "The crystal's structure or ground state is in some doubt; see the notes after the results.", "values": {"anisotropy_constant_MJ_per_m3": 1.28, "anisotropy_energy_meV_per_magnetic_atom": 0.25, "easy_axis": "c", "direction_is_clear_of_the_k_point_error": true, "spin_magnetisation_T": 0.19, "orbital_moments_μB": {"spins along c": {"Ca1": -0.002, "Ni": 0.04, "Pt1": 0.021, "Pt2": 0.04}, "spins along a": {"Ca1": 0.001, "Ni": 0.028, "Pt1": 0.031, "Pt2": 0.062}}}, "structure": {"cell": {"a": 5.059, "c": 25.387}, "sites": [["Ca", "3a", 0, 0, 0], ["Ca", "6c", 0, 0, 0.1397], ["Ni", "18h", 0.1666, 0.8334, 0.2511], ["Pt", "3b", 0, 0, 0.5], ["Pt", "6c", 0, 0, 0.3319]], "relaxed_in": "r²SCAN", "starting_structure": "a calculated one from the Open Quantum Materials Database"}, "ground_state": {"method": "r²SCAN", "program": "dft", "energy_above_hull_meV_per_atom": 97, "magnetic_order": "ferromagnetic", "kind_of_order_is_decided_in_this_method": false}, "notes_on_the_results": {"notes": ["Spin–orbit coupling is added to the collinear state by second variation. In r²SCAN the spin moments within atomic spheres are Ca2 −0.05, Ni 0.55, Pt1 0.07, Pt2 0.17 μB.", "The easy axis is c. Spins at right angles to it, along a, cost 0.251 meV per magnetic atom more, so K = 1.28 MJ/m³, to within about 0.06 from the k-points and how they are summed.", "In meV per magnetic atom, the energy along a less that along c is made of +0.277 from spin–orbit coupling in second variation with smearing, −0.024 from removing the smearing and −0.001 from the dipolar fields between the atoms (without a sample's shape). Half the change in each element's spin–orbit energy is Ca +0.000, Ni −0.002, Pt +0.271. That splits what two elements cause together equally between them, and would add up to the first part if second order were exact.", "Orbital moments are means over a site's atoms, projected on orthogonalised (Löwdin) atomic orbitals, in second variation, and positive where parallel to the atom's spin.", "The anisotropy field 2|K|/M would be 16.8 T and the hardness 6.60, but no field, magnetic hardness or energy product is given as a value where μ₀M is under 0.2 T.", "The dipolar part is summed over the spin density of the run without spin–orbit coupling. It leaves out each atom's field on itself, taking an atom to be all the points that lie nearest to it.", "In its projected form, r²SCAN sees the spin density only along the direction that is being tested, so a tilt of the spins away from that direction has no exchange field. Symmetry lets the spins cant when they lie along some of these directions. The projected form leaves out the energy of that canting, which can exceed the whole anisotropy, and reverse its sign.", "The finest k-mesh has 6,912 points. The directions' energies are summed on it by tetrahedra, which have no smearing but converge more slowly with the k-mesh. The density, the spin and orbital moments and the elements' shares have a Gaussian smearing of 0.1 eV. The PAW data and the cutoff, of 627 eV, are the defaults of the DFT code.", "The remaining notes are on the crystal's structure and ground state.", "The magnetic order is undecided, since the lowest states are too close to rank with confidence."]}, "run_times": {"this_property": ["r²SCAN single point (12 atoms, 256 k-points, spin-polarised): 37 s on 4 vCPUs (Intel Xeon).", "NumPy and SciPy, dipolar sum over the spin density: 7 s on 4 vCPUs (Intel Xeon).", "r²SCAN single point with force-theorem magnetic anisotropy, continued from the converged state, 2 runs (12 atoms, 256 k-points, spin-polarised): 5.7 min (2,048-point k-mesh for the non-self-consistent bands) and 14 min (6,912-point k-mesh for the non-self-consistent bands) on 4 vCPUs (Intel Xeon).", "Together these used 80 vCPU-minutes."]}}